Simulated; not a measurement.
{"formula": "BaAu2GeTe2Se2", "space_group": "C2", "property": "electric field gradients and quadrupole couplings", "method": {"name": "r²SCAN+rVV10", "program": "dft", "known_error": "These runs use's own PAW data, which differ from the ground state's."}, "notes": ["The gradients are for atoms at rest. Vzz is the tensor's principal value of largest size. A coupling is the size of eQVzz/h, for the isotope's tabulated quadrupole moment Q (Stone, IAEA, INDC(NDS)-0833, 2021). A site's number counts its element's sites in the structure's order.", "Spin–orbit coupling is left out, which can move the gradients at and beside Au and Te. In our tests it moved some heavy elements' by next to nothing, and Bi's in Bi₂Se₃ by over half.", "The remaining notes are on the crystal's structure and ground state.", "Without spin–orbit coupling, a narrow gap in r²SCAN+rVV10 of a compound of Sb, Te, Hg or Tl can be too wide as well as too narrow."], "caution": "Some of these results are doubtful; see the notes after them.", "structure": {"cell": {"a": 10.39, "b": 8.583, "c": 6.995, "beta": 129.26}, "sites": [["Ba", "2a", 0, 0, 0], ["Au", "2b", 0, 0.3352, 0.5], ["Au", "2b", 0, 0.6757, 0.5], ["Ge", "2a", 0, 0.4833, 0], ["Te", "4c", 0.193, 0.6616, 0.3841], ["Se", "4c", 0.1696, 0.3262, 0.9554]], "relaxed_in": "r²SCAN+rVV10", "starting_structure": "a calculated one from the Open Quantum Materials Database"}, "values": {"sites": {"Ba": {"Vzz_1e21_V_per_m2": -4.6, "asymmetry": 0.79, "isotope": "137Ba", "quadrupole_coupling_size_MHz": 26.2, "highest_NQR_line_MHz": 14.4}, "Au1": {"Vzz_1e21_V_per_m2": -34.1, "asymmetry": 0.12, "Vzz_axis": "towards a neighbouring Se", "isotope": "197Au", "quadrupole_coupling_size_MHz": 451, "highest_NQR_line_MHz": 226}, "Au2": {"Vzz_1e21_V_per_m2": -38.5, "asymmetry": 0.17, "Vzz_axis": "towards a neighbouring Te", "isotope": "197Au", "quadrupole_coupling_size_MHz": 509, "highest_NQR_line_MHz": 256}, "Ge": {"Vzz_1e21_V_per_m2": -0.97, "asymmetry": 0.92, "isotope": "73Ge", "quadrupole_coupling_size_MHz": 4.62, "highest_NQR_line_MHz": 0.714}, "Te": {"Vzz_1e21_V_per_m2": -45.0, "asymmetry": 0.89}, "Se": {"Vzz_1e21_V_per_m2": -27.9, "asymmetry": 0.94}}}, "ground_state": {"method": "r²SCAN+rVV10", "program": "dft", "energy_above_hull_meV_per_atom": 83, "magnetic_order": "none"}, "notes_on_the_results": {"notes": ["By Löwdin's projections in the DFT code, Au1's d orbitals hold 9.73 electrons, and dxy + dx²−y² − (dxz + dyz)/2 − dz² is +0.16, with z along the axis of Vzz; Au2's d orbitals hold 9.76 electrons, and dxy + dx²−y² − (dxz + dyz)/2 − dz² is +0.15, with z along the axis of Vzz. These counts move charge from anions to cations, so they compare only between sites with like neighbours, and to about 0.03 electron. A positive imbalance makes Vzz more positive, but uneven p orbitals, which aren't counted, often outweigh it.", "The gradient at Au1 and Au2 is less sure than the known error says. Those of linear gold(I) were 11 to 38% too small, and those of square-planar gold(III) up to 1.9 mm/s off, most of all where the measured one is near zero.", "Where the asymmetry is near 1, Vzz's sign and axis say little."]}, "run_times": {"this_property": ["r²SCAN+rVV10 single point with electric field gradients (8 atoms, 180 k-points): 57 s on 4 vCPUs (Intel Xeon).", "r²SCAN+rVV10 single point (8 atoms, 180 k-points): 68 s on 4 vCPUs (AMD EPYC).", "Together these used 8.3 vCPU-minutes."]}}